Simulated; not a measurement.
{"formula": "Tb", "space_group": "P6_3/mmc", "property": "the elastic constants, and the bulk, shear and Young's moduli", "method": {"name": "small strains, starting from the crystal as relaxed in LAK", "program": "VASP 6.6.1", "run_in": "LAK", "as_run": ["VASP strained the relaxed crystal, in LAK."], "in_general": "The cell is strained slightly along each independent direction, its atoms are relaxed, and the elastic constants are read from the stresses, in the ground state's own method and magnetic order. The moduli are Hill's means for a dense polycrystal at 0 K. They say how a perfect crystal gives at first, and nothing of when it yields or breaks. Our DFT code, VASP or ABINIT gives the forces and stresses, and our own scripts fit the constants to them. Outside our DFT code they also relax the atoms, and they correct VASP's stress for its cutoff.", "caveats": ["Our PAW files hold the 4f electrons of Tb in the core, as those of a trivalent ion, so its 4f moments and levels are left out unless a method treats that shell by name."]}, "notes": ["VASP strained the relaxed crystal, in LAK."], "values": {"bulk_modulus_in_GPa": 41, "shear_modulus_in_GPa": 29, "Young's_modulus_in_GPa": 70}, "structure": {"cell": {"a": 3.683, "c": 5.945}, "sites": [["Tb", "2c", "1/3", "2/3", 0.25]], "relaxed_in": "LAK", "starting_structure": "a measured one from the Crystallography Open Database"}, "notes_on_the_results": {"notes": ["Elastic constants in GPa (atoms relaxed under strains of about 2%, x along a and y in the plane of a and b): C₁₁ = 82.3, C₁₂ = 26.6, C₁₃ = 18.7, C₃₃ = 80.8, C₄₄ = 27.3.", "A polycrystal, by Hill's mean: bulk modulus 41.5 GPa, shear modulus 28.5 GPa, Young's modulus 69.6 GPa, Poisson's ratio 0.22."]}, "run_times": {"this_calculation": ["The learned potential PET-OMat, finite-difference Hessian to precondition DFT's relaxation, 5 runs (2 atoms): 1 to 10 s each on 4 vCPUs (Intel Xeon), summing to 24 s.", "VASP, LAK relaxation in a fixed cell for the elastic constants, 3 runs (2 atoms, 6,776 k-points, spin-polarised, 1 step): 2.9 to 4.0 min each on 16 vCPUs (AMD EPYC), summing to 11 min.", "VASP, LAK relaxation in a fixed cell for the elastic constants, 2 runs (2 atoms, 6,776 k-points, spin-polarised, 3 steps): 21 to 31 min each on 32 vCPUs (Intel Xeon).", "Together these used 30 vCPU-hours."]}}